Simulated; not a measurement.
{"formula": "BiAsS3", "space_group": "Pnma", "property": "Bader charges", "method": {"name": "r²SCAN+rVV10, with Bader's analysis of the density", "program": "our DFT code", "known_error": "In our tests on over 100 crystals, our DFT code's and VASP's mean charges of an element differed by 0.01 e in the median, and by about 0.3 e at most, in perchlorates, where our DFT code's match a calculation with all the electrons."}, "notes": ["Sites are numbered by element in the order of the structure's list, and are given only where an element's atoms differ by 0.05 e or more.", "A Bader charge is not an oxidation state: in a salt it's usually smaller, and in an alloy it also counts how the atoms share the space.", "Our own script averages the atoms' charges, and gives any maximum of the density on a bond between two like atoms of a non-metal or metalloid to those atoms.", "The values leave out spin–orbit coupling.", "The remaining notes are on the crystal's structure and ground state.", "With spin–orbit coupling a gap in r²SCAN+rVV10 is usually too narrow, so it needn't be nearer the real one than the gap without."], "caution": "The crystal's structure or ground state is in some doubt; see the notes after the results.", "structure": {"cell": {"a": 9.406, "b": 3.783, "c": 13.197}, "sites": [["Bi", "4c", 0.0041, 0.25, 0.1391], ["As", "4c", 0.1549, 0.25, 0.5696], ["S", "4c", 0.1611, 0.25, 0.973], ["S", "4c", 0.3028, 0.25, 0.7099], ["S", "4c", 0.4859, 0.25, 0.1263]], "relaxed_in": "r²SCAN+rVV10", "starting_structure": "a calculated one from the Alexandria database"}, "values": {"mean_charges_e": {"Bi": 1.34, "As": 0.91, "S": -0.75}, "charges_of_unlike_sites_e": {"S1": -0.85, "S2": -0.75, "S3": -0.65}, "mean_basin_volumes_Å3": {"Bi": 22.8, "As": 16.7, "S": 26.0}}, "ground_state": {"method": "r²SCAN+rVV10", "program": "our DFT code", "energy_above_hull_meV_per_atom": 49, "magnetic_order": "none"}, "notes_on_the_results": {"notes": ["The remaining notes are on the crystal's structure and ground state.", "Spin–orbit coupling narrows the gap in r²SCAN+rVV10 little, if at all. In our tests on such compounds of Pb, Bi or Po, that gap was typically 20 to 30% narrower than HSE06's, which may itself be too wide."]}, "run_times": {"this_property": ["Our DFT code, r²SCAN+rVV10 single point with Bader charges (20 atoms, 84 k-points): 13 s on 16 vCPUs (AMD EPYC)."]}}